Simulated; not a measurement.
{"material": "amorphous Zr₇₂Ta₂₈ oxide", "family": "optical oxide films and glasses", "design": {"base": "Zr", "second": "Ta", "second_percent": 28, "third": null, "third_percent": 0, "fourth": null, "fourth_percent": 0}, "nominal_atomic_percent": {"O": 68.15, "Ta": 8.92, "Zr": 22.93}, "method": "One cell of this glass, which learned potentials quenched from the melt and DFT then relaxed. One cell's values scatter about the glass's. Springs kept the hot anions from pairing. So fast a quench leaves more disorder than a real glass has, and the composition may really crystallise or unmix. VASP then calculated the cells in r²SCAN+rVV10 at one k-point, without spin. A cell counts as relaxed if no force is over 0.15 eV/Å. A learned potential proposes how the ions follow a strain or a field, and directions in which it slides are pinned. That can leave one cell's modulus a fifth too high. The moduli are Voigt's averages, an upper bound. Neighbours are counted within 1.32 times the cation's usual distance to its three nearest anions, and their means are over the cations. The mean bond length averages each kind of bond's median. The formation energy is from the elements' crystals and molecules, whose runs had their own cutoff and k-meshes, with no correction. The electrons' responses are plain r²SCAN's. The spectrum is of independent electrons on a finer mesh, with the empty bands raised by HSE06's shift. Tauc's line is fitted where α is 30,000 to 200,000 per cm, and no gap is given where it ends well below the cells' lowest transitions. The index is at 633 nm, from ε∞ in a finite field, with that spectrum's dispersion.", "check_against_measurements": {"summary": "Against measurements on dense films and bulk glasses of oxides and oxynitrides, this method's mean error, and its root-mean-square error in a change, were: density 1% low and 5% (45 cases); Young's modulus 18% low and 21% (29 cases); index 1% high and 3% (34 cases); dielectric constant κ 3% low and 37% (76 cases); Tauc gap 13% low and 23% (31 cases, and 1 with no value). Over amorphous materials of all sorts, they were 1% high and 2% for 50 bond lengths, and 1% high and 13% for 53 coordination numbers. No formation energy or thermal conductivity was compared.", "properties": {"density": {"bar": "met", "least_change_taken_as_resolved": "12%"}, "Young's modulus": {"bar": "missed, with an error in a change of 21% (23% among films), against a bar of 11% and 64% for predicting no change", "least_change_taken_as_resolved": "26%"}, "refractive index": {"bar": "missed, with an error in a change of 4.1% among films, against a bar of 3.5% and 19% for predicting no change", "least_change_taken_as_resolved": "7%"}, "dielectric constant κ": {"bar": "missed, with an error in a change of 37% (45% among films), against a bar of 15% and 90% for predicting no change", "least_change_taken_as_resolved": "57%"}, "Tauc gap": {"bar": "missed, with an error in a change of 23%, against a bar of 9% and 39% for predicting no change", "least_change_taken_as_resolved": "26%"}, "mean bond length": {"bar": "missed, with an error in a change of 2.7% among films, against a bar of 2% and 22% for predicting no change", "least_change_taken_as_resolved": "4%"}, "mean coordination number": {"bar": "missed, with an error in a change of 13% (15% among films), against a bar of 10% and 69% for predicting no change", "least_change_taken_as_resolved": "17%"}}}, "known_limit": "In the comparison with measurements, five of nine films with much La or Zr had a calculated κ of 1.6 to 1.8 times the measured one, though two of LaLuO₃ had a third too little. So a rise in κ that comes from adding either may not be real.", "atoms_in_the_cell": {"O": 66, "Ta": 8, "Zr": 23}, "density_g_per_cm3": 5.968, "youngs_modulus_gpa": 104.966, "mean_coordination": 5.968, "mean_bond_length_angstrom": 2.071, "formation_energy_ev_per_atom": -3.463, "static_dielectric_constant": 20.967, "refractive_index": 2.139, "tauc_gap_ev": 4.973, "bulk_modulus_gpa": 99.114, "shear_modulus_gpa": 39.655, "electronic_dielectric_constant": 4.408, "hse06_gap_between_levels_at_gamma_ev": 4.801, "failures": [], "structure_from_the_learned_potential": {"cubic_cell_side_angstrom": 10.894, "positions_angstrom": {"O": [[4.37, 10.865, 4.022], [0.185, 9.109, 2.677], [9.305, 5.342, 7.232], [2.519, 5.584, 1.24], [5.236, 1.579, 6.163], [8.331, 9.844, 10.833], [5.198, 5.476, 2.114], [0.361, 1.419, 9.121], [1.917, 10.713, 5.5], [5.548, 7.344, 9.625], [3.132, 1.721, 9.585], [2.692, 9.587, 10.074], [1.157, 7.889, 4.838], [9.771, 1.924, 2.041], [0.435, 1.889, 4.198], [2.622, 2.337, 6.923], [1.85, 4.207, 9.483], [5.963, 9.957, 10.024], [6.702, 10.081, 6.338], [7.595, 0.297, 2.032], [7.461, 5.752, 3.725], [4.993, 2.959, 2.364], [8.808, 1.435, 10.489], [2.978, 4.69, 6.282], [8.477, 10.771, 8.176], [4.798, 0.64, 0.799], [4.943, 3.905, 7.811], [3.087, 6.288, 4.085], [8.083, 7.277, 6.018], [8.33, 4.299, 1.885], [5.541, 7.701, 4.211], [8.227, 7.888, 8.705], [2.535, 8.074, 2.262], [8.837, 1.526, 6.126], [10.861, 3.629, 0.553], [9.488, 10.614, 3.945], [3.586, 8.628, 5.872], [7.605, 3.05, 7.575], [8.599, 4.088, 9.808], [6.087, 1.44, 9.017], [4.907, 6.496, 6.774], [10.436, 6.042, 9.483], [8.042, 6.48, 0.098], [1.173, 7.61, 10.665], [6.88, 2.78, 0.36], [10.024, 8.982, 6.081], [10.748, 6.139, 1.598], [2.035, 0.366, 2.185], [0.253, 9.431, 8.693], [1.123, 4.209, 3.239], [5.653, 4.387, 5.036], [3.237, 2.74, 4.483], [10.005, 6.693, 3.933], [10.779, 10.342, 0.51], [2.688, 2.687, 1.392], [8.234, 8.229, 1.993], [9.507, 3.741, 4.93], [6.837, 5.441, 8.506], [0.871, 5.52, 5.387], [3.105, 6.872, 8.602], [4.858, 4.627, 10.166], [5.456, 8.339, 1.363], [0.249, 3.171, 7.108], [1.028, 7.323, 7.342], [7.29, 2.358, 3.866], [4.03, 10.609, 7.669]], "Ta": [[4.373, 3.293, 6.048], [3.735, 10.432, 5.779], [4.84, 5.996, 8.641], [1.64, 8.229, 9.014], [8.981, 3.089, 0.53], [8.595, 6.08, 9.199], [9.325, 3.458, 6.714], [1.783, 2.545, 8.617]], "Zr": [[9.205, 9.965, 1.904], [1.43, 3.489, 5.26], [0.366, 9.749, 4.632], [4.218, 0.015, 9.588], [3.973, 4.239, 1.049], [6.566, 3.985, 3.113], [8.218, 9.082, 7.038], [6.887, 0.614, 0.231], [6.404, 6.434, 5.338], [3.944, 1.23, 2.515], [4.408, 7.274, 2.659], [6.979, 1.043, 7.132], [0.88, 2.479, 2.258], [2.692, 6.727, 6.072], [0.889, 5.435, 10.841], [9.97, 10.831, 9.574], [8.834, 6.344, 2.307], [1.629, 9.518, 1.234], [9.116, 1.707, 4.076], [6.497, 3.467, 9.297], [6.86, 8.291, 0.027], [10.285, 6.856, 5.942], [1.185, 6.382, 3.252]]}}, "structure_relaxed_by_dft": {"cubic_cell_side_angstrom": 10.859, "positions_angstrom": {"O": [[4.394, 10.826, 4.001], [0.131, 9.024, 2.614], [9.36, 5.351, 7.242], [2.486, 5.567, 1.267], [5.212, 1.574, 6.143], [8.288, 9.852, 10.782], [5.185, 5.465, 2.157], [0.379, 1.35, 9.009], [1.929, 10.681, 5.504], [5.488, 7.349, 9.567], [3.12, 1.619, 9.544], [2.477, 9.46, 9.929], [1.175, 7.87, 4.759], [9.687, 1.955, 2.063], [0.444, 1.818, 4.178], [2.67, 2.26, 6.884], [1.83, 4.129, 9.485], [5.937, 9.927, 9.944], [6.77, 10.095, 6.252], [7.53, 0.361, 1.988], [7.446, 5.738, 3.785], [5.037, 2.916, 2.318], [8.773, 1.485, 10.422], [2.924, 4.652, 6.278], [8.406, 10.772, 8.177], [4.741, 0.578, 0.761], [4.928, 3.946, 7.807], [3.096, 6.213, 4.03], [8.083, 7.264, 6.046], [8.245, 4.296, 1.897], [5.574, 7.692, 4.234], [8.173, 7.897, 8.704], [2.576, 8.132, 2.341], [8.915, 1.534, 6.158], [0.006, 3.554, 0.547], [9.446, 10.578, 3.916], [3.596, 8.606, 5.773], [7.597, 3.104, 7.511], [8.734, 4.154, 9.77], [6.116, 1.497, 8.97], [4.803, 6.514, 6.794], [10.627, 6.386, 9.353], [8.087, 6.465, 0.055], [1.157, 7.59, 0.065], [6.873, 2.829, 0.317], [10.033, 8.976, 6.007], [10.635, 5.979, 1.592], [2.011, 0.361, 2.2], [10.827, 9.211, 8.72], [1.122, 4.129, 3.196], [5.609, 4.404, 5.06], [3.259, 2.748, 4.439], [9.961, 6.705, 3.881], [10.72, 10.443, 0.559], [2.711, 2.68, 1.394], [8.159, 8.212, 1.938], [9.554, 3.745, 4.924], [6.869, 5.496, 8.495], [0.878, 5.506, 5.278], [2.94, 6.706, 8.818], [4.872, 4.633, 10.165], [5.441, 8.286, 1.305], [0.325, 3.194, 7.096], [1.059, 7.287, 7.221], [7.266, 2.378, 4.017], [4.118, 10.523, 7.641]], "Ta": [[4.336, 3.277, 6.048], [3.756, 10.417, 5.758], [4.712, 5.989, 8.654], [1.307, 7.962, 9.06], [8.957, 3.097, 0.553], [8.642, 6.095, 9.103], [9.354, 3.442, 6.709], [1.803, 2.491, 8.566]], "Zr": [[9.125, 9.957, 1.896], [1.427, 3.47, 5.188], [0.409, 9.742, 4.55], [4.088, 10.701, 9.576], [3.991, 4.228, 1.077], [6.535, 3.972, 3.176], [8.257, 9.099, 7.008], [6.82, 0.646, 0.166], [6.383, 6.424, 5.398], [3.937, 1.199, 2.488], [4.426, 7.302, 2.681], [6.976, 1.074, 7.113], [0.888, 2.373, 2.214], [2.698, 6.714, 5.969], [0.903, 5.399, 10.843], [9.917, 10.812, 9.572], [8.755, 6.331, 2.295], [1.584, 9.417, 1.197], [9.096, 1.697, 4.088], [6.503, 3.519, 9.245], [6.865, 8.263, 10.825], [10.268, 6.853, 5.863], [1.173, 6.32, 3.202]]}}, "run_times": ["melt and quench on the learned potential PET-MAD-S 1.6 (with VASP's single points, to correct its pressure), 6 runs (97 to 104 atoms): 5,310 to 10,799 s each on 4 vCPUs (AMD EPYC).", "r²SCAN+rVV10 relaxation in VASP, 6 runs (97 to 104 atoms): 208 to 1,345 s each on 16 vCPUs (AMD EPYC, Intel Xeon).", "r²SCAN response to a field in VASP, 4 runs (97 to 104 atoms): 1,460 to 1,926 s each on 16 vCPUs (AMD EPYC).", "r²SCAN+rVV10 force constants in VASP, 4 runs (97 to 104 atoms): 426 to 750 s each on 16 vCPUs (AMD EPYC, Intel Xeon).", "r²SCAN+rVV10 elastic constants in VASP, 6 runs (97 to 104 atoms): 705 to 1,353 s each on 16 vCPUs (AMD EPYC).", "HSE06 levels in VASP, 4 runs (97 to 104 atoms): 166 to 321 s each on 16 vCPUs (AMD EPYC, Intel Xeon).", "r²SCAN optical spectrum in VASP, 4 runs (97 to 104 atoms): 562 to 1,155 s each on 16 vCPUs (AMD EPYC, Intel Xeon)."]}